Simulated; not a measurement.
{"formula": "Sr3Ga2P4", "space_group": "C2/c", "property": "large polarons", "method": {"name": "r²SCAN, by Fröhlich's model and Feynman's solution of it, from the band masses, the Born charges and the vibrations at Γ", "program": "dft", "known_error": "In our tests on six simple semiconductors and halides, the electrons' coupling lay within 20% of the value that follows from measurements in five (listed by Devreese, arXiv:cond-mat/0004497) and was half of it in CuCl (whose measured phonon we took from memory), and holes, edges of d or f bands and compounds of Pb, Bi or Po weren't tested."}, "notes": ["Masses are in electron masses, at the polar phonons' energy from each band edge, and α is the Fröhlich coupling. The model leaves out short-range forces, which can trap a carrier whatever its α.", "Here k is in the reciprocal vectors of the cell that is given.", "The remaining notes are on the crystal's structure and ground state.", "The gap in r²SCAN is typically 20 to 30% too narrow, by our tests."], "caution": "Some of these results are doubtful; see the notes after them.", "values": {"electron_frohlich_coupling": 0.877, "electron_polaron_binding_meV": 27, "electron_polaron_mass_m_e": 0.48, "hole_frohlich_coupling": 0.855, "hole_polaron_binding_meV": 28, "hole_polaron_mass_m_e": 0.46, "mean_longitudinal_polar_phonon_meV": 31}, "structure": {"cell": {"a": 13.201, "b": 10.219, "c": 6.661, "beta": 90.41}, "sites": [["Sr", "4e", 0, 0.1003, 0.25], ["Sr", "8f", 0.1235, 0.3712, 0.5393], ["Ga", "8f", 0.2037, 0.1205, 0.9174], ["P", "8f", 0.1194, 0.3231, 0.0224], ["P", "8f", 0.1581, 0.0817, 0.5757]], "relaxed_in": "r²SCAN", "starting_structure": "a calculated one from the Materials Project"}, "ground_state": {"method": "r²SCAN", "program": "dft", "energy_above_hull_meV_per_atom": 0, "magnetic_order": "none"}, "notes_on_the_results": {"notes": ["ε∞ is 8.18 and ε₀ is 16.4, and 1/ε∞ − 1/ε₀, as a mean over directions, is 0.0614. The longitudinal polar modes that screen most lie between 16 and 44 meV.", "Electrons, at a point near k = (0.39, 0, 0.01): the conductivity mass is 0.41, and α uses ⟨√m⟩² = 0.43. Summed over the polar modes, α is 0.88, and with a mean phonon of 31 meV the length √(ħ/2mω) is 16.8 Å. The polaron is bound by 27.5 meV, and its mass is 0.48. Another valley at a point near k = (0.51, 0, 0.4), 0.07 eV further from the gap, is left out.", "Holes, at Γ: the conductivity mass is 0.38, and α uses ⟨√m⟩² = 0.44. Summed over the polar modes, α is 0.85, and with a mean phonon of 32 meV the length √(ħ/2mω) is 16.4 Å. The polaron is bound by 27.6 meV, and its mass is 0.46. With the band's anisotropy, the coupling is taken to add to the polaron's mass as α = 1.08 would in a round band. By direction and band, the masses run from about 0.18 to 0.82 or more, so one mass stands for them only roughly.", "With so narrow a calculated gap, ε∞ and a light band's mass can be far off, and the polarons' values with them.", "The remaining notes are on the crystal's structure and ground state.", "Learned potentials relaxed some other structures of this formula and put them higher, and DFT didn't calculate them, so one may still be lower."]}, "run_times": {"this_property": ["r²SCAN DFPT Γ-point phonons, permittivity and Born charges with their ground state (18 atoms, 32 k-points, further k-points of its own for the field's response): 2.4 min on 16 vCPUs (AMD EPYC).", "r²SCAN single point with band energies, 4 runs (18 atoms, 24 k-points): from 10 s (bands at 30 k-points) to 25 s (bands at 197 k-points) on 16 vCPUs (AMD EPYC), summing to 68 s.", "r²SCAN single point with band energies (18 atoms, 24 k-points, bands at 1 k-point): 10 s on 4 vCPUs (AMD EPYC).", "Together these used 57 vCPU-minutes."]}}